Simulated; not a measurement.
{"formula": "KBa4Sb3O12", "space_group": "Im-3m", "property": "band gap", "method": {"name": "HSE06, without phonons or spin–orbit coupling, but for the values that name the coupling", "program": "dft", "known_error": "In our tests on 31 oxides and halides of Zn, Cd, Ga, In, Ge, Sn or Sb, HSE06's gap was nearly always narrower than the measured one, by 0.55 eV on average."}, "notes": ["Whether the gap is direct is left open, since the calculated cell is nearly 4 copies of a smaller one, whose bands it folds together.", "The change that spin–orbit coupling makes to the gap is from HSE06 made self-consistent with it."], "structure": {"cell": {"a": 8.437}, "sites": [["K", "2a", 0, 0, 0], ["Ba", "8c", 0.25, 0.25, 0.25], ["Sb", "6b", 0, 0.5, 0.5], ["O", "12d", 0.25, 0, 0.5], ["O", "12e", 0.279, 0, 0]], "relaxed_in": "r²SCAN", "starting_structure": "a calculated one from the Alexandria database"}, "values": {"band_gap_eV": 3.92, "gap_type": null, "least_direct_gap_eV": null, "band_gap_with_spin_orbit_eV": 3.91}, "ground_state": {"method": "r²SCAN", "program": "dft", "energy_above_hull_meV_per_atom": 14, "band_gap_eV": 2.89, "band_gap_with_spin_orbit_eV": 2.9, "magnetic_order": "none"}, "run_times": {"this_property": ["HSE06 single point (20 atoms, 32 k-points): 54 s on 16 vCPUs (Intel Xeon).", "HSE06 single point with band energies (20 atoms, 3×3×3 k-mesh, bands at 1 k-point): 9 s on 16 vCPUs (Intel Xeon).", "HSE06+SOC single point with band energies (20 atoms, 3×3×3 k-mesh, bands at 1 k-point): 40 s on 32 vCPUs (AMD EPYC).", "Together these used 38 vCPU-minutes."]}}